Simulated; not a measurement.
{"formula": "Hf3RuAl3Ge2", "space_group": "P-62m", "property": "orbital make-up of the electronic states", "method": {"name": "r²SCAN, with Löwdin's projections of the states", "program": "our DFT code", "known_error": "In our tests on 61 crystals, our DFT code and VASP agreed within 0.05 eV on a centre and 1 point on a share nine times in ten, but another choice of orbitals often changes a share by 10 to 60% of itself, and typically moves a centre by 0.1 eV, or by 0.3 for an early metal's d and 0.7 for a metal's p."}, "notes": ["Our DFT code projects the states on free atoms' orbitals, made orthogonal by Löwdin's method, and our own script averages over energy, so counts and shares are approximate.", "A shell's centre is the mean energy of the middle 80% of its filled states, over all its element's atoms, and its marks are the means around their 10% and 90% points. Its count includes its share of the bonds, so a formally empty shell has one too.", "Energies are from the Fermi level, and states are counted down to −12 eV, or −17 for Hf 5d, Al 3p, Ge 4s and Ge 4p. A shell may have gaps between its marks, so its centre is a mean and needn't be a level. Weight in a distant band can pull a mark far out, and the centre too.", "Densities of states are of both spins, and are converged to about 5%, except beside narrow peaks and in dips. Those at the Fermi level are averaged over about 0.1 eV, so beside a steep edge they take in its tail.", "The rest of the states lies in shells that aren't named, such as most elements' outer s, or in no orbital, as between the atoms. Most metals' empty p shells aren't projected on, so their neighbours' counts and shares take in part of that weight.", "These states are calculated without spin–orbit coupling, which would split Hf 5d."], "caution": "The crystal's structure or ground state is in some doubt; see the notes after the results.", "structure": {"cell": {"a": 6.604, "c": 4.032}, "sites": [["Hf", "3f", 0.4171, 0, 0], ["Ru", "1a", 0, 0, 0], ["Al", "3g", 0.7645, 0, 0.5], ["Ge", "2d", "1/3", "2/3", 0.5]], "relaxed_in": "r²SCAN", "starting_structure": "a calculated one from the Alexandria database"}, "values": {"filled_shells": {"Hf 5d": {"electrons_per_atom": 3.1, "centre_eV": -2.94, "lower_mark_eV": -7.2, "upper_mark_eV": -0.4}, "Ru 4d": {"electrons_per_atom": 7.6, "centre_eV": -2.99, "lower_mark_eV": -4.9, "upper_mark_eV": -1.5}, "Al 3p": {"electrons_per_atom": 2.2, "centre_eV": -4.37, "lower_mark_eV": -9.5, "upper_mark_eV": -1.3}, "Ge 4s": {"electrons_per_atom": 1.2, "centre_eV": -10.15, "lower_mark_eV": -11.7, "upper_mark_eV": -5.4}, "Ge 4p": {"electrons_per_atom": 3.1, "centre_eV": -4.24, "lower_mark_eV": -7.2, "upper_mark_eV": -2.1}}, "states_at_the_fermi_level_per_eV_per_atom": 0.5, "mean_states_per_eV_per_atom_in_ranges_from_the_fermi_level": {"−1.5 to 0 eV": 0.32, "−0.3 to 0 eV": 0.44, "0 to 0.3 eV": 0.53, "0 to 1.5 eV": 0.54}, "shares_at_the_fermi_level_percent": {"Hf 5d": 64, "Ru 4d": 12, "Al 3p": 12, "Ge 4p": 5, "Ge 4s": 1, "the rest": 7}, "states_at_the_fermi_level_per_eV_per_atom_of_its_element": {"Hf 5d": 0.97, "Ru 4d": 0.56, "Al 3p": 0.18, "Ge 4s": 0.012, "Ge 4p": 0.1}}, "ground_state": {"method": "r²SCAN", "program": "our DFT code", "energy_above_hull_meV_per_atom": 74, "magnetic_order": "ferromagnetic", "kind_of_order_is_decided_in_this_method": false}, "notes_on_the_results": {"notes": ["Within 1.5 eV of the Fermi level the density of states, per eV and atom and averaged over about 0.1 eV, is highest (0.66) at +0.50 eV. Within 1.5 eV of the Fermi level it is lowest (0.19) at −0.80 eV.", "The remaining notes are on the crystal's structure and ground state.", "The magnetic order is undecided, since the lowest states are too close to rank with confidence. DFT often gives a metal weak moments that the real one lacks, so this one's may not be real."]}, "run_times": {"this_property": ["Our DFT code, r²SCAN single point with density of states (9 atoms, 324 k-points, 2,304-point k-mesh for the density of states, spin-polarised): 56 s on 16 vCPUs (AMD EPYC)."]}}